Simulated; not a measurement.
{"formula": "ScRhCu2", "space_group": "I4/mmm", "property": "plasma frequency and Fermi velocity", "method": {"name": "r²SCAN", "program": "The DFT code and BoltzTraP2 26.3.1", "known_error": "In our tests on 28 metals, its plasma frequencies missed the measured ones by 13% in the median and were mostly too high, most of all in the magnets Fe and FeSn, at 1.7 and 2.6 times the measured."}, "notes": ["BoltzTraP2 interpolated the bands from 330 irreducible k-points. The sums over the Fermi surface are at 300 K, without spin–orbit coupling. The plasma frequency is Drude's, unscreened. All electrons are taken to have one mean free path λ, which isn't calculated. Correlations that make electrons heavier are left out."], "values": {"plasma_frequency_eV": 4.03, "rms_fermi_velocity_1e5_m_per_s": 5.72, "resistivity_times_mean_free_path_1e-16_ohm_m2": 18.7, "lowest_plasma_frequency_eV": 3.74, "highest_plasma_frequency_eV": 4.56, "resistivity_times_mean_free_path_along_best_axis_1e-16_ohm_m2": 14.7, "resistivity_times_mean_free_path_along_worst_axis_1e-16_ohm_m2": 21.6}, "structure": {"cell": {"a": 3.675, "c": 8.246}, "sites": [["Sc", "2a", 0, 0, 0], ["Rh", "2b", 0, 0, 0.5], ["Cu", "4d", 0, 0.5, 0.25]], "relaxed_in": "r²SCAN", "starting_structure": "a calculated one from the Alexandria database"}, "ground_state": {"method": "r²SCAN", "program": "dft", "energy_above_hull_meV_per_atom": 69, "magnetic_order": "none"}, "notes_on_the_results": {"notes": ["The plasma frequency is 3.74 eV in the ab plane and 4.56 along c, with a root mean square of 4.03. On their own k-mesh, these sums have 0.26 states per eV and atom at the Fermi level.", "The resistivity times λ is 21.6 × 10⁻¹⁶ Ω m² in the ab plane and 14.7 along c, with a harmonic mean of 18.7."]}, "run_times": {"this_property": ["r²SCAN single point with band energies, 3 runs (4 atoms, 864 k-points): from 10 s (bands at 153 k-points) to 16 s (bands at 330 k-points) on 4 vCPUs (Intel Xeon), summing to 41 s.", "BoltzTraP2, band interpolation and Boltzmann transport, 2 runs (4 atoms, 2 bands): 11 s (153 irreducible k-points) and 11 s (330 irreducible k-points) on 4 vCPUs (AMD EPYC).", "Together these used 4.2 vCPU-minutes."]}}